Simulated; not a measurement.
{"formula": "V3As", "space_group": "Pm-3n", "property": "vacancy", "of": {"defect": "V vacancy", "charge": 0}, "method": {"name": "r²SCAN supercell, relaxed in a fixed cell", "program": "dft", "known_error": "In 25 pure metals the vacancy's energy was 0.3 eV from the measured one on average and up to 1.1 eV off; no alloy or metallic compound was checked, and of magnetic compounds only two oxides, whose O vacancies were 0.3 and 0.9 eV too high."}, "notes": ["It is in a supercell of 64 atoms that repeats every 9.4 Å.", "In the compound the chemical potential of V is at most its element's, and wherever it is lower, the vacancy costs less by as much."], "structure": {"cell": {"a": 4.704}, "sites": [["V", "6c", 0.25, 0, 0.5], ["As", "2a", 0, 0, 0]], "relaxed_in": "r²SCAN", "starting_structure": "a calculated one from the Materials Project"}, "values": {"formation_energy_with_its_atom_put_in_its_element_eV": 2.31, "the_same_with_no_atom_moved_eV": 2.37, "element_as": "bcc V (space group Im-3m)", "change_of_net_moment_muB": 0.0}, "ground_state": {"method": "r²SCAN", "program": "dft", "energy_above_hull_meV_per_atom": 0, "magnetic_order": "none"}, "notes_on_the_results": {"notes": ["Relaxing moves the nearest atoms: 2 V by 0.07 Å inwards; 4 As by 0.01 Å outwards.", "A learned potential (PET-OMat) gave DFT its first guess, and found no other low minimum by pushing the atoms around this vacancy."]}, "run_times": {"this_property": ["The learned potential PET-OMat, relaxations of a supercell with a vacancy (63 atoms, 1 defect position): 24 s on 16 vCPUs (Intel Xeon).", "r²SCAN relaxation in a fixed cell, 2 runs (3×3×3 k-mesh): 37 s (63 atoms, 4 steps) and 37 s (64 atoms, 3 steps) on 16 vCPUs (AMD EPYC).", "r²SCAN single point, 4 runs (63 atoms): from 37 s (3×3×3 k-mesh) to 2.1 min (256 k-points) on 16 vCPUs (AMD EPYC), summing to 5.6 min.", "r²SCAN single point, 2 runs (8 atoms): 6 s (6×6×6 k-mesh) and 11 s (2,048 k-points) on 4 vCPUs (AMD EPYC).", "Together these used 2.0 vCPU-hours.", "Its runs, timed or not, include those on the perfect crystal, but not any shared ones behind its element's energy."]}}